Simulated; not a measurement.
{"formula": "TmPt3", "space_group": "Pm-3m", "property": "relaxed structure and ground state", "method": {"name": "vdW-DF3-opt2", "program": "VASP 6.6.1", "in_general": "The crystal is relaxed with density functional theory in VASP, a plane-wave PAW code, using vdW-DF3-opt2, a nonlocal van der Waals functional, with spin. DFT starts from a learned potential's guess (PET-MAD or PET-OMat) where that lies near the starting structure, and from the starting structure too where the guess goes far. A few collinear magnetic orders are tried wherever a moment survives, and the relaxation keeps the starting symmetry unless such an order lowers it. All this is at 0 K, for perfectly ordered crystals, without zero-point energy, spin–orbit coupling or a Hubbard U. VASP gives the energies, forces and stresses, and our own optimiser moves the atoms and the cell, with the stress corrected for the finite cutoff.", "caveats": ["Holding 4f in the core can leave false steps in formation energy against La and Lu, which keep it in the valence. We haven't measured them in vdW-DF3-opt2. A frozen 4f shell overstates the lanthanides' contraction. In our r²SCAN tests against measured cells, insulators' volumes were typically 2% too large with Pr or Nd and 1 to 2% too small with Dy to Tm, against 0.5% too large with Y, La or Lu.", "Our PAW files hold the 4f electrons of Tm in the core, as those of a trivalent ion, so its 4f moments and levels are left out unless a method treats that shell by name."]}, "notes": ["Tm is calculated as trivalent, with its 4f electrons held in the core, so their moment and levels are left out.", "Holding 4f in the core can leave false steps in formation energy against La and Lu, which keep it in the valence. We haven't measured them in vdW-DF3-opt2. A frozen 4f shell overstates the lanthanides' contraction. In our r²SCAN tests against measured cells, insulators' volumes were typically 2% too large with Pr or Nd and 1 to 2% too small with Dy to Tm, against 0.5% too large with Y, La or Lu."], "values": {"volume_Å3_per_atom": 16.72, "density_g_per_cm3": 18.73, "formation_energy_eV_per_atom": -1.108, "band_gap_eV": 0.0, "magnetic_order_without_4f_moments": "none"}, "structure": {"cell": {"a": 4.059}, "sites": [["Tm", "1a", 0, 0, 0], ["Pt", "3c", 0, 0.5, 0.5]], "relaxed_in": "vdW-DF3-opt2", "starting_structure": "a measured one from the Crystallography Open Database", "before_relaxation": {"space_group": "Pm-3m", "cell": {"a": 4.04}, "sites": [["Tm", "1a", 0, 0, 0], ["Pt", "3c", 0, 0.5, 0.5]]}}, "measured": ["Measured at an unlisted temperature: a = 4.040 Å (Erdmann and Keller, Journal of Solid State Chemistry 7, 40, 1973; COD 1523571). The relaxed volume is 1.4% larger."], "notes_on_the_results": {"notes": ["Relaxed TmPt₃: space group Pm-3m, 4 atoms in the primitive cell, 16.72 Å³ per atom, 18.73 g/cm³", "Neighbours: Tm has 12 Pt at 2.87 Å [cuboctahedron]. Pt has 4 Tm at 2.87 Å and 8 Pt at 2.87 Å [cuboctahedron].", "Formation energy: −1.108 eV per atom, from hcp Tm (space group P6_3/mmc) and fcc Pt (space group Fm-3m).", "Magnetism: no moments. No lower state came from starting with parallel spins. Tm's 4f moment is left out, since its 4f electrons are held in the core.", "Band gap (vdW-DF3-opt2): none, so it is a metal. The density of states at the Fermi level, averaged over about 0.1 eV, is 0.77 per eV per atom."]}, "run_times": {"this_calculation": ["VASP, vdW-DF3-opt2 single point, 3 runs (4 atoms, light settings): from 16 s (500 k-points) to 27 s (500 k-points, spin-polarised) on 16 vCPUs (AMD EPYC), summing to 62 s.", "The learned potential PET-OMat, finite-difference Hessian to precondition DFT's relaxation, 2 runs (4 atoms): 9 to 10 s each on 4 vCPUs (AMD EPYC).", "VASP, vdW-DF3-opt2 relaxation, 2 runs (4 atoms, 3 steps): 41 s (250 k-points) and 77 s (13×13×13 k-mesh) on 16 vCPUs.", "VASP, vdW-DF3-opt2 single point with band energies (4 atoms, 686 k-points, bands at 78 k-points): 29 s on 16 vCPUs (AMD EPYC).", "Together these used 57 vCPU-minutes."]}}